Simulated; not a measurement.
{"fragment": "SiH3", "formula": "SiH3", "face": "IrSi(011)", "about": "Part of a network of reactions for the thermal atomic layer deposition of IrSi on itself. The slab was cut from the crystal at rev-vdW-DF2's lattice (a = 5.556, b = 3.295, c = 6.265 Å), and is 7.4 Å thick, with its lowest 50% of atoms held and Si outermost. In rev-vdW-DF2 it had the lowest surface energy, by only 1 to 3%, of 38 endings of 9 low-index faces that aren't polar, each in its smallest cell, at chemical potentials midway between those of the film's equilibria with its two neighbouring solids. In rev-vdW-DF2's tests of this slab with Cl, CO and an adatom, a finer k-mesh than the energies' moved an energy of adsorption by up to 0.03 eV (1.6%), and more held layers by 0.07 eV (4.1%), where the percentages are of those energies' mean size.", "method": "Plane-wave PAW DFT. rev-vdW-DF2 made the structures and vibrations, from starts that learned potentials proposed, and r²SCAN+rVV10, optB88-vdW and RPBE are single points on those structures. optB88-vdW is close kin to rev-vdW-DF2, so their agreement shows little, and RPBE has no dispersion, so it binds large fragments too weakly. A star marks what is adsorbed. Each fragment is alone in its cell on a clean face, where a film that grows is crowded and rough. Energies are electronic, with no zero-point energy unless they say so. The slab is Ir48Si48, with its lowest 48 atoms held, in a cell of 1.57 nm² by 22.5 Å, with a dipole correction. Its k-mesh is 2×2 shifted for structures and 2×2 shifted for energies, which are extrapolated from a Gaussian smearing of 0.2 eV. Each energy had a search for lower electronic states. rev-vdW-DF2's also tested for a magnet, and the other methods have spin only where it found one. Free molecules and solids were relaxed in rev-vdW-DF2 too, in cells and meshes of their own, and each method has one cutoff for them and the slab. Atoms count as bonded within 1.22 times the sum of their covalent radii plus 0.1 Å, and hollows of different stacking aren't told apart. Wavenumbers are with the slab held still, so by the reduced mass the stretch of a bond to one of its atoms is too low, by up to about half where that atom is much the lighter.", "search": "The learned potential PET-MAD relaxed 32 starts, which were made by docking it at random sites. It then tried 16 changes to the lowest. Another learned potential relaxed 96 more starts. DFT relaxed 5 of the proposed structures.", "known_errors": ["Against 9 binding energies of H, O and small molecules on Ru, Rh and Ir, derived from measurements, the mean absolute error was 0.33 eV (29% of the mean size) in rev-vdW-DF2, 0.49 (43%) in r²SCAN+rVV10, 0.33 (29%) in optB88-vdW and 0.29 (25%) in RPBE. In rev-vdW-DF2, all of them were too strong. RPBE's error is mostly that of NH₃ and two alkanes, which it binds too weakly or not at all. In rev-vdW-DF2, 7 differences between them of over 0.2 eV (0.61 on average) were 25% off, and 100% had the right sign. So rev-vdW-DF2 missed our pass mark (0.2 eV and 25%, with differences under 50% off and 85% right in sign). Trends between faces are barely tested. No measured case had a halogen, a precursor or a large ligand, or was on Mo or a compound.", "A random 75 early fragments were searched again, about three times as hard and from another seed. In rev-vdW-DF2 that found a state over 0.1 eV lower (3% of a mean formation energy) in 6 of them, by at most 0.8 eV. The larger ones among them had had about 50 to 65 starts on PET-MAD, where later ones have 112."], "first_starts_that_became_something_else_on_PET-MAD": {"SiH2* + H*": 4}, "formation_energy_eV": {"reaction": "SiH4(g) → SiH3* + 0.5 H2(g)", "rev-vdW-DF2": -1.43, "r²SCAN+rVV10": -1.68, "optB88-vdW": -1.28, "RPBE": -0.9, "range": "0.78 eV, 59% of their mean size (0.40 eV without RPBE)", "signs": "agree"}, "in_rev-vdW-DF2": {"bonded": "Si to 2 Ir; H to 1 Ir", "bonds_to_the_slab_Å": {"Si1–Ir(s)": [2.36, 2.45], "H2–Ir(s)": [1.72]}, "own_bonds_Å": {"Si1–H2": 1.78, "Si1–H3": 1.5, "Si1–H4": 1.49}, "bader_charge_e": 0.49, "bader_charges_e": {"Si1": 2.11, "H2": -0.33, "H3": -0.65, "H4": -0.64}, "work_function_eV": {"clean": 4.95, "with_it": 4.83}, "d_band_centre_of_the_bonded_atoms_when_clean_eV": -2.11, "largest_move_of_a_slab_atom_Å": 0.34, "wavenumbers_cm-1": "90 214 331 392 511 600 644 887 931 1639 2075 2139", "poses_and_their_eV_above_it_on_the_structures_mesh": [["Si to 2 Ir; H to 1 Ir", 0.0], ["Si to 1 Ir and 1 Si; H to 1 Si", 0.45]], "structure_Å": "Si1 0.00 0.00 1.44; H2 1.05 -1.44 1.40; H3 -1.02 -0.75 2.25; H4 0.70 0.93 2.38; Ir(s) -0.68 0.79 -0.68; Ir(s) 1.37 -1.10 -0.26"}, "doubts": ["Some of these results are doubtful; see the notes after them."], "notes_on_the_results": {"doubts": ["In DFT 2 of its 5 starts didn't stay whole, and the lowest of those became SiH2* + H*, so this minimum may be a high and short-lived one, whose energy is no guide to how strongly the face binds it."]}, "run_times": ["a search for a fragment's poses with the learned potential PET-MAD (100 atoms): 189 s on 16 vCPUs (AMD EPYC).", "relaxations with a learned potential, and not DFT (100 atoms): 9 s on one shared H100.", "rev-vdW-DF2 relaxation of a slab, 6 runs (96 to 100 atoms): 55 to 441 s each on 16 vCPUs (AMD EPYC, Intel Xeon).", "rev-vdW-DF2 single point on a slab, with a search for lower electronic states, 3 runs (96 to 100 atoms): 24 to 509 s each on 16 vCPUs (AMD EPYC, Intel Xeon).", "r²SCAN+rVV10 single point on a slab, with a search for lower electronic states, 2 runs (96 to 100 atoms): 119 to 126 s each on 16 vCPUs (AMD EPYC).", "optB88-vdW single point on a slab, with a search for lower electronic states, 2 runs (96 to 100 atoms): 24 to 32 s each on 16 vCPUs (AMD EPYC).", "RPBE single point on a slab, with a search for lower electronic states, 2 runs (96 to 100 atoms): 22 to 56 s each on 16 vCPUs (AMD EPYC, Intel Xeon).", "rev-vdW-DF2 force constants of an adsorbate by finite differences in the DFT code (100 atoms): 731 s on 16 vCPUs (Intel Xeon)."]}